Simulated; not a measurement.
{"formula": "YPtGe", "space_group": "Pnma", "property": "plasma frequency and Fermi velocity", "method": {"name": "r²SCAN", "program": "The DFT code and BoltzTraP2 26.3.1", "known_error": "In our tests on 28 metals, its plasma frequencies missed the measured ones by 13% in the median and were mostly too high, most of all in the magnets Fe and FeSn, at 1.7 and 2.6 times the measured."}, "notes": ["BoltzTraP2 interpolated the bands from 2655 irreducible k-points. The sums over the Fermi surface are at 300 K, without spin–orbit coupling. The plasma frequency is Drude's, unscreened. All electrons are taken to have one mean free path λ, which isn't calculated. Correlations that make electrons heavier are left out."], "structure": {"cell": {"a": 7.041, "b": 4.354, "c": 7.584}, "sites": [["Y", "4c", 0.0029, 0.25, 0.2045], ["Pt", "4c", 0.2961, 0.25, 0.9164], ["Ge", "4c", 0.1898, 0.25, 0.5889]], "relaxed_in": "r²SCAN", "starting_structure": "a calculated one from the Materials Project"}, "values": {"plasma_frequency_eV": 4.05, "rms_fermi_velocity_1e5_m_per_s": 5.57, "resistivity_times_mean_free_path_1e-16_ohm_m2": 17.7, "lowest_plasma_frequency_eV": 3.54, "highest_plasma_frequency_eV": 4.88, "resistivity_times_mean_free_path_along_best_axis_1e-16_ohm_m2": 12.0, "resistivity_times_mean_free_path_along_worst_axis_1e-16_ohm_m2": 25.7}, "ground_state": {"method": "r²SCAN", "program": "dft", "energy_above_hull_meV_per_atom": 0, "magnetic_order": "none"}, "notes_on_the_results": {"notes": ["The plasma frequency is 4.88 eV along b, 3.58 along a and 3.54 along c, with a root mean square of 4.05.", "The resistivity times λ is 12.0 × 10⁻¹⁶ Ω m² along b, 21.2 along a and 25.7 along c, with a harmonic mean of 17.7."]}, "run_times": {"this_property": ["r²SCAN single point with band energies, 11 runs (12 atoms, 192 k-points): from 8 s (bands at 69 k-points) to 38 s (bands at 1,001 k-points) on 16 vCPUs (AMD EPYC), summing to 3.7 min.", "BoltzTraP2, band interpolation and Boltzmann transport, 5 runs (12 atoms, 6 bands): from 5 s (69 irreducible k-points) to 53 s (2,655 irreducible k-points) on 4 vCPUs (AMD EPYC), summing to 82 s.", "Together these used 64 vCPU-minutes."]}}